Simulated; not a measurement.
{"formula": "PbNi2F6", "space_group": "P-31m", "property": "magnetic ground state among collinear orders", "method": {"name": "r²SCAN+U (U = 2.4 eV on Ni)", "program": "dft", "known_error": "On oxides and halides with a U in our tests, it told rightly whether a magnet has a net moment or is an antiferromagnet in 158 of 184, missed measured ordered moments by 0.3 μB on average, and gave an order to 10 of 11 that really have none. Its competing phases and elements may have used any of our builds. Put on one zero, their energies agreed within 0.13 meV per atom in nine of ten, but about one magnetic run in fifty ended in another state."}, "notes": ["The moments are spins alone, and a site's is that within a sphere whose radius is about 0.4 of its atom's shortest bond.", "The values with spin–orbit coupling rest on a further run, with no atom moved and the spins started along c. All the others leave it out.", "In our tests on five chlorides and bromides, the gap in r²SCAN with a U was up to 1.5 eV too narrow. We have tested no fluoride, whose gap may be several eV too narrow.", "With spin–orbit coupling a gap in r²SCAN+U is usually too narrow, so it needn't be nearer the real one than the gap without."], "caution": "Some of these results are doubtful; see the notes after them.", "values": {"magnetic_order": "antiferromagnetic", "kind_of_order_is_decided_in_this_method": false, "net_moment_μB_per_formula_unit": 0.0, "site_moments_μB": {"Ni": [1.75, -1.75], "F": [0.06, -0.06]}, "with_spin_orbit": {"sizes_of_spin_moments_μB": {"Ni": 1.75}}, "without_it_on_the_same_k_points": {"sizes_of_spin_moments_μB": {"Ni": 1.75}}, "list_of_orders": [{"order": "the ground state's order (spins opposed in none of the Ni–Ni pairs at 3.05 Å and 1/4 at 5.28 Å)", "energy_meV_per_magnetic_atom": -0.4}, {"order": "parallel spins", "energy_meV_per_magnetic_atom": 0}, {"order": "spins opposed in 1/3 of the Ni–Ni pairs at 3.05 Å and half at 5.28 Å", "energy_meV_per_magnetic_atom": 0.1}, {"order": "spins opposed in 1/3 of the Ni–Ni pairs at 3.05 Å and 3/4 at 5.28 Å", "energy_meV_per_magnetic_atom": 0.2}, {"order": "spins opposed in all of the Ni–Ni pairs at 3.05 Å and 1/4 at 5.28 Å", "energy_meV_per_magnetic_atom": 1.2}]}, "structure": {"cell": {"a": 5.276, "c": 5.284}, "sites": [["Pb", "1a", 0, 0, 0], ["Ni", "2d", "1/3", "2/3", 0.5], ["F", "6k", 0.3665, 0, 0.2907]], "relaxed_in": "r²SCAN+U (U = 2.4 eV on Ni)", "starting_structure": "a calculated one from the Alexandria database"}, "ground_state": {"method": "r²SCAN+U", "program": "dft", "energy_above_hull_meV_per_atom": 16}, "notes_on_the_results": {"notes": ["By their coarse meshes of k-points, the list's energies can be several meV off.", "The magnetic order is undecided, since the lowest states are too close to rank with confidence. One of them has a net moment of 4.0 μB per formula unit, and the values are for another. Spins are parallel out to 3.05 Å, and opposed in 1/4 of the Ni–Ni pairs at 5.28 Å and in 2/3 at 6.10 Å. The spins form alternating (001) layers, 5.3 Å apart.", "This is the lowest state found from nine collinear starts. The list's distances and energies, per Ni, are from rougher runs with fewer k-points, on the structure relaxed from parallel spins. With the full k-points, and relaxed only where that promised a gain, this state lies 0.4 meV per Ni below parallel spins. Relaxing this order promised next to no gain, so its structure is the one to which the parallel start relaxed. The gap depends on the order: in r²SCAN+U and on the same k-points, another state, with a net moment of 4.0 μB per formula unit, has a gap that is 0.18 eV narrower. In the rougher runs, an opposed order at +0.5 meV per Ni has a gap in r²SCAN+U that is 0.25 eV wider than parallel spins'. The list leaves out further states, from +0.5 up."]}}